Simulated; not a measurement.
{"conductor": "TiSi (FeB type)", "space_group": "Pnma (62)", "shape": "a free-standing wire along [001]", "atoms_in_the_bare_cut's_repeat": "Ti9Si9", "nominal_diameter_nm_at_r²SCAN's_lattice": 0.82, "series": ["The wires of TiSi (FeB type) along [001]", "Conductors' bare wires of about 0.8 nm in diameter"], "about": "The ballistic conductance counts the channels that are open along the current, with the atoms at rest. It's the most that this perfect periodic structure could pass, with ideal contacts, and isn't a resistivity: a real line conducts far less once it's longer than a mean free path, and roughness can scatter its surface's states most.", "method": "Plane-wave PAW DFT in VASP, in r²SCAN, PBEsol and RPBE, at 450 eV, with the datasets Si and Ti_pv, about 11 Å of vacuum and no dipole correction. The structure is r²SCAN's, and in PBEsol and RPBE it's scaled evenly to that method's own bulk volume, without being relaxed again. The self-consistent run, which gives the work function, has a Gaussian smearing of 0.06 eV, and k-points that span 60 Å or more. In its fixed potential we took the bands and their slopes at 39 k-points in r²SCAN, on a mesh that is 3 times as fine near the Fermi level. Our own script then continued each level linearly across its cell of that mesh, found the chemical potential at 300 K, and averaged the number of open channels over the electrons' energies. The bulk's values are calculated likewise, along the same direction. The nominal diameter and cross-section are those of a cylinder that holds the conductor's atoms at the bulk's mean volume for an atom. The excess energy is at 0 K, over as much of the bulk crystal as its atoms make. 1 fΩ m² is 10⁻¹⁵ Ω m², and one quantum is 77.5 µS.", "structure_found_by": "Of the round cuts of about this diameter through the crystal, we took the one that breaks the fewest bonds for its girth and keeps near the formula, by a count of bonds and not by DFT. It keeps r²SCAN's bulk lattice along its axis, in the shortest repeat. PBEsol relaxed all its atoms, both as cut and from a shaken start with no symmetry. The shaken one ended no lower, to within 7 meV, so r²SCAN then relaxed the other. Longer repeats and other packings weren't searched, so it needn't be the lowest form, and a real wire might reconstruct or break up. r²SCAN's relaxation has 0.1 eV of smearing, and k-points that span 80 Å or more. With those it also tried a start with parallel moments and one with mixed signs. The cell is 0.074 eV lower with moments, so it was relaxed again with them. r²SCAN's final run at that structure had a largest moment of 0.84 μB and a conductance along [001] of 0.17 per fΩ m². Another start ended in a different state, 0.9 meV higher, with a largest moment of 0.87 μB. We then relaxed the wire once more from that start, with k-points that span 150 Å and the final run's smearing, and with each stage taking the last one's density. On those k-points it ended 4 meV below the earlier structure, which wasn't relaxed again, and on the final run's it lay 4 meV below the first state. The results are all at this last structure, where the other methods start from its moments, and take a start from larger ones only if it ends over 3 meV lower. Another magnetic order may be lower still.", "tests": "Our sums gave free electrons' exact conductance within 1% in one, two and three dimensions, but they can miscount at a node or a small gap, usually upwards, unless the mesh there is very fine. Several metals' bulk conductances are within about 1% of those that a second code, our DFT code, gave by another method, and CoSi's and CuAl2's within 3%. A finer mesh moved most tested bulks' by at most about 1%. In six wires, of Cu, Ru, Mo, NiAl, CoSi and NbAs, a cutoff of 600 eV, 5 Å more vacuum or denser k-points in the self-consistent run moved r²SCAN's conductance by at most 1.3%, its excess energy by 0.2% and its work function by 0.09 eV (2%). Two other settings matter more. ", "lab_check": "The conductance hasn't been checked against measurements. The work functions missed our check, on 24 clean faces of ten elements, in films of 1.5 nm or more, against Derry, Kern and Worth's recommended values (as arXiv:1902.07811 quotes them). On average r²SCAN's were 0.28 eV (5.9%) off, PBEsol's 0.20 eV (4.2%) and RPBE's 0.41 eV (8.7%), mostly too low, where our mark was 5%. Their changes between faces were 38 to 43% off, against a mark of 35%, though about 89% had the right sign.", "doubts": ["Some of these results are doubtful; see the notes after them."], "results": {"r²SCAN": {"ballistic_conductance_along": {"[001]": {"in_quanta_of_2e2_over_h": 1.59, "per_area_of_the_cross_section_per_fOhm_m2": 0.232, "the_bulk's_per_fOhm_m2": 0.232, "over_the_bulk's": 0.999, "quanta_with_the_chemical_potential_shifted_by_eV": {"-0.2": 1.83, "-0.1": 2.42, "+0.1": 1.83, "+0.2": 2.36}, "percent_in_the_up_spin": 34, "conductivity_over_the_bulk's_if_all_states_had_one_lifetime": 0.731}}, "density_of_states_at_the_chemical_potential_per_eV_and_atom_of_the_conductor": 0.309, "the_bulk's_density_of_states": 0.239, "work_function_eV": 4.17, "excess_energy_eV_per_atom": 0.89, "excess_energy_per_nominal_surface_J_m2": 1.99, "moments_in_the_atoms'_spheres_muB": {"least": -0.32, "most": 0.87, "sum": 0.29}}, "PBEsol": {"lengths_scaled_by": 0.9945, "ballistic_conductance_along": {"[001]": {"in_quanta_of_2e2_over_h": 1.84, "per_area_of_the_cross_section_per_fOhm_m2": 0.271, "the_bulk's_per_fOhm_m2": 0.245, "over_the_bulk's": 1.11, "quanta_with_the_chemical_potential_shifted_by_eV": {"-0.2": 2.29, "-0.1": 3.05, "+0.1": 2.55, "+0.2": 3.88}, "percent_in_the_up_spin": 40, "conductivity_over_the_bulk's_if_all_states_had_one_lifetime": 0.55}}, "density_of_states_at_the_chemical_potential_per_eV_and_atom_of_the_conductor": 0.676, "the_bulk's_density_of_states": 0.261, "work_function_eV": 4.18, "excess_energy_eV_per_atom": 0.966, "excess_energy_per_nominal_surface_J_m2": 2.18, "moments_in_the_atoms'_spheres_muB": {"least": -0.08, "most": 0.41, "sum": 0.33}}, "RPBE": {"lengths_scaled_by": 1.0103, "ballistic_conductance_along": {"[001]": {"in_quanta_of_2e2_over_h": 1.8, "per_area_of_the_cross_section_per_fOhm_m2": 0.257, "the_bulk's_per_fOhm_m2": 0.235, "over_the_bulk's": 1.09, "quanta_with_the_chemical_potential_shifted_by_eV": {"-0.2": 1.91, "-0.1": 2.93, "+0.1": 2.29, "+0.2": 3.65}, "percent_in_the_up_spin": 39, "conductivity_over_the_bulk's_if_all_states_had_one_lifetime": 0.681}}, "density_of_states_at_the_chemical_potential_per_eV_and_atom_of_the_conductor": 0.563, "the_bulk's_density_of_states": 0.273, "work_function_eV": 4.03, "excess_energy_eV_per_atom": 0.78, "excess_energy_per_nominal_surface_J_m2": 1.71, "moments_in_the_atoms'_spheres_muB": {"least": -0.16, "most": 0.62, "sum": 0.34}}}, "agreement_on_the_conductance_per_area": {"[001]": {"range_across_methods_as_percent_of_their_mean": 16, "it_is": "within 3% of the bulk's in at least one method"}}, "inside_the_wire": {"about": "In r²SCAN. The shares of the conductance along [001] weigh each state by its projections on the atoms' spheres, which favour d orbitals.", "a_bond_joins_atoms_of_the_ideal_cut_within_A": 3.08, "percent_of_the_bulk's_bonds_lost": 28, "mean_change_in_a_bond's_length_percent": -0.0, "widest_distance_across_between_nuclei_A": 7.4, "percent_of_atoms_that_lost_a_bond": 89, "percent_of_the_conductance_on_those": 94}, "structure_in_r²SCAN": {"repeat_A": [[4.9922, 0.0, 0.0]], "currents'_directions": {"[001]": [1.0, 0.0, 0.0]}, "atoms_A": [["Ti", 1.849, 4.625, 7.683], ["Si", 4.379, 4.625, 8.594], ["Ti", 4.379, 2.927, 6.744], ["Si", 0.644, 2.648, 9.331], ["Ti", 4.379, 6.323, 6.744], ["Si", 1.791, 2.715, 5.768], ["Si", 3.071, 4.625, 5.22], ["Si", 0.644, 6.602, 9.331], ["Ti", 3.077, 2.882, 9.81], ["Si", 1.791, 6.536, 5.768], ["Ti", 3.077, 6.367, 9.81], ["Ti", 0.703, 4.625, 10.89], ["Ti", 0.528, 4.625, 4.662], ["Ti", 1.919, 1.235, 7.728], ["Si", 4.37, 0.922, 8.368], ["Ti", 1.919, 8.015, 7.728], ["Si", 4.37, 8.328, 8.368], ["Si", 3.172, 4.625, 11.647]], "their_moments_muB": [-0.2, 0.01, 0.12, 0.01, 0.12, -0.01, -0.03, 0.01, -0.32, -0.01, -0.32, 0.09, 0.87, -0.05, 0.0, -0.04, 0.0, 0.04]}, "notes_on_the_results": {"doubts": ["It has moments in r²SCAN, unlike the bulk in these runs. r²SCAN tends to overestimate a metal's moments, so they may be too large or spurious.", "In r²SCAN two starts ended in different states of the spins, and this is the lowest that we found.", "In r²SCAN, PBEsol and RPBE the conductance changes by over half within 0.1 eV of the chemical potential, so a small error in the levels would move it much.", "In r²SCAN a start from larger moments didn't settle or gave no result."]}, "run_times": ["r²SCAN relaxation of a bulk crystal, in VASP, 2 runs (8 atoms): 117 to 236 s each on 16 vCPUs (AMD EPYC).", "r²SCAN bands of a bulk crystal, in VASP (8 atoms): 3,842 s on 32 vCPUs (AMD EPYC).", "PBEsol relaxation of a bulk crystal, in VASP, 2 runs (8 atoms): 34 to 178 s each on 16 vCPUs (Intel Xeon).", "PBEsol bands of a bulk crystal, in VASP (8 atoms): 1,099 s on 32 vCPUs (AMD EPYC).", "RPBE relaxation of a bulk crystal, in VASP, 2 runs (8 atoms): 49 to 155 s each on 16 vCPUs (AMD EPYC, Intel Xeon).", "RPBE bands of a bulk crystal, in VASP (8 atoms): 1,544 s on 32 vCPUs (AMD EPYC).", "PBEsol relaxation of a wire, in VASP, 2 runs (18 atoms): 219 to 290 s each on 32 vCPUs (AMD EPYC, Intel Xeon).", "r²SCAN relaxation of a wire, in VASP, 2 runs (18 atoms): 619 to 879 s each on 32 vCPUs (AMD EPYC).", "r²SCAN single point of a wire, in VASP, 7 runs (18 atoms): 456 to 3,119 s each on 32 vCPUs (AMD EPYC, Intel Xeon).", "r²SCAN bands of a wire, in VASP (18 atoms): 1,258 s on 32 vCPUs (Intel Xeon).", "r²SCAN single point of a bulk crystal, in VASP (8 atoms): 369 s on 16 vCPUs (AMD EPYC).", "PBEsol bands of a wire, in VASP, 2 runs (18 atoms): 656 to 775 s each on 32 vCPUs (AMD EPYC).", "PBEsol single point of a wire, in VASP, 2 runs (18 atoms): 159 to 227 s each on 32 vCPUs (AMD EPYC).", "PBEsol single point of a bulk crystal, in VASP (8 atoms): 130 s on 16 vCPUs (Intel Xeon).", "RPBE bands of a wire, in VASP, 2 runs (18 atoms): 807 to 952 s each on 32 vCPUs (AMD EPYC, Intel Xeon).", "RPBE single point of a wire, in VASP, 2 runs (18 atoms): 126 to 142 s each on 32 vCPUs (AMD EPYC, Intel Xeon).", "RPBE single point of a bulk crystal, in VASP (8 atoms): 143 s on 16 vCPUs (AMD EPYC).", "r²SCAN relaxation and then bands of a wire, in VASP (18 atoms): 2,964 s on 32 vCPUs (Intel Xeon)."]}